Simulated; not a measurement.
{"formula": "Zr7Co3", "space_group": "P6_3mc", "property": "electric field gradients and quadrupole couplings", "method": {"name": "r²SCAN", "program": "dft", "known_error": "In our tests on 74 crystals, 83 quadrupole couplings of various elements lay typically 10% from the measured ones, and within 25% four times in five, though small ones can be far off."}, "notes": ["The gradients are for atoms at rest. Vzz is the tensor's principal value of largest size. A coupling is the size of eQVzz/h, for the isotope's tabulated quadrupole moment Q (Stone, IAEA, INDC(NDS)-0833, 2021). A site's number counts its element's sites in the structure's order.", "The remaining notes are on the crystal's structure and ground state.", "r²SCAN puts the magnetic metals Cr, Fe and Co too low in energy beside many of their compounds, so one that has been made can seem unstable, most of all where that element is among its competing phases."], "caution": "Some of these results are doubtful; see the notes after them.", "structure": {"cell": {"a": 8.901, "c": 5.601}, "sites": [["Zr", "2b", "1/3", "2/3", 0], ["Zr", "6c", 0.1298, 0.8702, 0.2024], ["Zr", "6c", 0.4616, 0.5384, 0.5084], ["Co", "6c", 0.1889, 0.8111, 0.7552]], "relaxed_in": "r²SCAN", "starting_structure": "a calculated one from the Alexandria database"}, "values": {"sites": {"Zr1": {"Vzz_1e21_V_per_m2": 0.29, "asymmetry": 0.0, "isotope": "91Zr", "quadrupole_coupling_size_MHz": 1.23, "highest_NQR_line_MHz": 0.369}, "Zr2": {"Vzz_1e21_V_per_m2": 7.39, "asymmetry": 0.87, "isotope": "91Zr", "quadrupole_coupling_size_MHz": 31.4, "highest_NQR_line_MHz": 8.49}, "Zr3": {"Vzz_1e21_V_per_m2": -4.48, "asymmetry": 0.41, "isotope": "91Zr", "quadrupole_coupling_size_MHz": 19.1, "highest_NQR_line_MHz": 5.55}, "Co": {"Vzz_1e21_V_per_m2": 7.97, "asymmetry": 0.4, "Vzz_axis": "at 48° to its shortest bond (to Zr)", "isotope": "59Co", "quadrupole_coupling_size_MHz": 80.9, "highest_NQR_line_MHz": 17.1}}}, "ground_state": {"method": "r²SCAN", "program": "dft", "energy_above_hull_meV_per_atom": 29, "magnetic_order": "none"}, "notes_on_the_results": {"notes": ["By Löwdin's projections, Co's d orbitals hold 7.94 electrons, and dxy + dx²−y² − (dxz + dyz)/2 − dz² is +0.01, with z along the axis of Vzz. These counts move charge from anions to cations, so they compare only between sites with like neighbours, and to about 0.03 electron. A positive imbalance makes Vzz more positive, but uneven p orbitals, which aren't counted, often outweigh it.", "At Zr1, Zr2 and Zr3, a coarser mesh of k-points may change the gradient by up to a quarter, or by 0.04 × 10²¹ V/m² where it is small.", "Where the asymmetry is near 1, Vzz's sign and axis say little."]}, "run_times": {"this_property": ["r²SCAN single point with electric field gradients, 2 runs (20 atoms): 39 s (324 k-points) and 58 s (588 k-points) on 16 vCPUs (Intel Xeon).", "r²SCAN single point (20 atoms, 324 k-points): 60 s on 16 vCPUs (Intel Xeon).", "Together these used 42 vCPU-minutes."]}}